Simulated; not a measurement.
{"formula": "C4H9NO3", "space_group": "P2_12_12_1", "property": "refractive index and optical absorption", "method": {"name": "r²SCAN+rVV10 by independent particles, moved to HSE06's gap, without excitons, local fields, phonons or spin–orbit coupling", "program": "dft", "known_error": "In our tests on three crystals of molecules or rare-gas atoms the refractive index was 6 to 9% too high, partly because their relaxed cells are denser than the measured ones."}, "notes": ["Local fields, which are strong in a molecule or a molecular ion, would lower the index most along its bonds, and can halve the birefringence, though they hardly changed a carbonate's.", "The onsets rest on HSE06's gap, which is too narrow in such crystals, and leave out excitons, which lower a real edge and so take back much of that error, or reverse it. In our two tests, that gap lay 0.3 and 0.4 eV above the measured edge of absorption.", "Coordinates of k are in the reciprocal axes of the conventional cell.", "The remaining notes are on the crystal's structure and ground state.", "In a crystal of molecules, the gap in r²SCAN+rVV10 was typically 35 to 45% narrower than by G₀W₀ in our tests."], "values": {"refractive_index_at_long_wavelengths": 1.55, "electronic_permittivity": 2.41, "refractive_index_at_589_nm": 1.57, "refractive_index_at_589_nm_by_polarisation": {"along a": 1.55, "along b": 1.62, "along c": 1.52}, "birefringence_at_long_wavelengths": 0.095, "birefringence_at_589_nm": 0.101, "abbe_number": 69, "onset_of_direct_absorption_at_1_per_μm_eV": 6.99, "onset_above_band_gap_eV": 0.04, "onset_of_direct_absorption_at_10_per_μm_eV": 7.63, "direct_absorption_at_589_nm_per_μm": 0, "efficiency_of_an_ideal_solar_cell_0.5_μm_thick_by_direct_absorption_percent": 0.0}, "structure": {"cell": {"a": 5.376, "b": 9.114, "c": 11.298}, "sites": [["C", "4a", 0.1175, 0.1371, 0.2499], ["C", "4a", 0.1318, 0.5494, 0.4874], ["C", "4a", 0.1628, 0.6266, 0.2703], ["C", "4a", 0.2267, 0.6619, 0.3991], ["H", "4a", 0.0168, 0.2641, 0.7097], ["H", "4a", 0.0691, 0.0322, 0.0225], ["H", "4a", 0.0705, 0.3329, 0.9063], ["H", "4a", 0.1518, 0.7705, 0.421], ["H", "4a", 0.1649, 0.5898, 0.5771], ["H", "4a", 0.2181, 0.3641, 0.4034], ["H", "4a", 0.2252, 0.8386, 0.2043], ["H", "4a", 0.2297, 0.3003, 0.6048], ["H", "4a", 0.2277, 0.5169, 0.2478], ["O", "4a", 0.2018, 0.2632, 0.276], ["O", "4a", 0.2481, 0.026, 0.2342], ["O", "4a", 0.2615, 0.413, 0.478], ["N", "4a", 0.208, 0.2673, 0.6921]], "relaxed_in": "r²SCAN+rVV10", "starting_structure": "a measured one from the Crystallography Open Database"}, "ground_state": {"method": "r²SCAN+rVV10", "program": "dft", "energy_above_hull_meV_per_atom": 117, "magnetic_order": "none"}, "notes_on_the_results": {"notes": ["Every transition is moved up by 1.36 eV, which makes the least direct gap 6.98 eV, as in HSE06. The band gap in HSE06 is 6.95 eV, and without phonons nothing is absorbed between the two.", "The transition across r²SCAN+rVV10's least direct gap, at a point near k = (0.27, 0, 0.47), is weak: its Kane energy 2|p|²/m is 0.03 eV, as a mean over polarisations (0.04 along a, 0.04 along b and 0.00 along c). Several states lie at each end, and the Kane energy is summed over those at one end. The first transition at that point whose mean Kane energy is 1 eV or more lies 0.69 eV higher.", "The polarisations' onsets lie close together: their spread, from where one reaches 1 per μm to where all do, is 0.03 eV.", "Up to 14 eV, the mean ε₂, smoothed by 0.1 eV, has 5 peaks, of which the lowest in energy and the most prominent are 2.9 at 8.0 eV, 0.96 at 9.0 eV, 1.6 at 10.0 eV and 1.7 at 10.5 eV."]}, "run_times": {"this_property": ["HSE06 single point with band energies (68 atoms, 8 k-points, bands at 7 k-points): 59 s on 16 vCPUs (AMD EPYC).", "r²SCAN+rVV10 single point with independent-particle optics (68 atoms, 36 k-points, 18-point k-mesh for the optics, 251 bands, k·p interpolation between the k-points): 48 s on 16 vCPUs (AMD EPYC).", "r²SCAN+rVV10 single point with independent-particle optics (68 atoms, 36 k-points, 1 k-point for the optics, 110 empty bands): 41 s on 16 vCPUs (AMD EPYC).", "Together these used 39 vCPU-minutes."]}}